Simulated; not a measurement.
{"formula": "CaV3O8", "space_group": "C2/m", "property": "infrared spectrum", "method": {"name": "PBEsol+U (U = 2.4 eV on V), from the harmonic vibrations at Γ and the Born charges", "program": "dft", "known_error": "In our tests of r²SCAN on 200 measured infrared and Raman lines of 41 crystals, half of the frequencies were within 1.6% and nine in ten within 7%, soft ones worst, but no intensity was compared with a measurement; none of those tests was in PBEsol+U."}, "notes": ["By symmetry, the optical modes are 9Ag + 6Bg, seen in Raman spectra alone; and 7Au + 11Bu, seen in infrared spectra alone.", "The lines are at their harmonic, transverse frequencies. Stability away from Γ wasn't calculated. Only some are described one by one, mostly the strongest. Intensities are areas, averaged over directions and for a mole of the formula as it's written. A relative one has the largest as 100, and is null where symmetry forbids the line. Brackets give the direction of the field that is absorbed. Only the main shares of the kinetic energy are given. A line with no motion named may still stretch bonds.", "The remaining notes are on the crystal's structure and ground state.", "r²SCAN+U can choose the wrong magnetic order, or give one to a crystal that really has none.", "A U can give moments to a compound with one d electron that really has none, as it does the metal SrVO₃, and VO₂, whose ions really pair."], "caution": "Some of these results are doubtful; see the notes after them.", "values": {"infrared_active_lines": 18, "strongest_line_cm-1": 682, "its_intensity_km_per_mol": 4034, "total_intensity_km_per_mol": 18933, "highest_polar_longitudinal_frequency_cm-1": 997, "lines": [{"frequency_cm-1": 91, "symmetry": "Au (∥ b)", "relative_intensity": 2, "raman_active": false, "kinetic_energy": "O 56%, Ca 43%"}, {"frequency_cm-1": 246, "symmetry": "Bu (⊥ b)", "relative_intensity": 40, "raman_active": false, "kinetic_energy": "V 51%, O 26%, Ca 23%"}, {"frequency_cm-1": 278, "symmetry": "Au (∥ b)", "relative_intensity": 33, "raman_active": false, "kinetic_energy": "O 73%, V 26%"}, {"frequency_cm-1": 303, "symmetry": "Au (∥ b)", "relative_intensity": 16, "raman_active": false, "kinetic_energy": "O 51%, V 40%"}, {"frequency_cm-1": 406, "symmetry": "Bu (⊥ b)", "relative_intensity": 55, "raman_active": false, "kinetic_energy": "O 67%, V 33%", "motion": "stretches V–O"}, {"frequency_cm-1": 682, "symmetry": "Au (∥ b)", "relative_intensity": 100, "raman_active": false, "kinetic_energy": "O 59%, V 41%", "motion": "stretches V–O"}, {"frequency_cm-1": 701, "symmetry": "Bu (⊥ b)", "relative_intensity": 82, "raman_active": false, "kinetic_energy": "O 60%, V 40%", "motion": "stretches V–O"}, {"frequency_cm-1": 801, "symmetry": "Bu (⊥ b)", "relative_intensity": 43, "raman_active": false, "kinetic_energy": "O 83%, V 17%", "motion": "stretches V–O"}, {"frequency_cm-1": 929, "symmetry": "Bu (⊥ b)", "relative_intensity": 26, "raman_active": false, "kinetic_energy": "O 82%, V 18%", "motion": "stretches V–O"}, {"frequency_cm-1": 961, "symmetry": "Ag", "relative_intensity": null, "raman_active": true, "kinetic_energy": "O 72%, V 28%", "motion": "stretches V–O"}], "all_absorbing_lines_cm-1": [91, 134, 168, 170, 221, 246, 263, 278, 303, 332, 347, 406, 413, 442, 682, 701, 801, 929], "their_relative_intensities": [2, 3, 3, 3, 4, 40, 10, 33, 16, 12, 6, 55, 14, 16, 100, 82, 43, 26]}, "structure": {"cell": {"a": 8.386, "b": 5.614, "c": 6.781, "beta": 90.92}, "sites": [["Ca", "2a", 0, 0, 0], ["V", "2c", 0, 0, 0.5], ["V", "4i", 0.363, 0, 0.726], ["O", "4i", 0.2173, 0, 0.5434], ["O", "4i", 0.2795, 0, 0.9426], ["O", "8j", 0.0237, 0.2402, 0.2903]], "relaxed_in": "r²SCAN+U (U = 1 eV on V)", "starting_structure": "a calculated one from the Open Quantum Materials Database"}, "ground_state": {"method": "r²SCAN+U", "program": "dft", "energy_above_hull_meV_per_atom": 16, "magnetic_order": "ferromagnetic", "kind_of_order_is_decided_in_this_method": false}, "notes_on_the_results": {"notes": ["Perturbation theory here doesn't take r²SCAN+U with spin, so the crystal was relaxed again in PBEsol+U, with a U of 2.4 eV on V. These results are for that crystal, and the structure that is given is the one from which it began. The new cell is 0.2% smaller, and its gap on the k-mesh is 0.87 eV.", "The second strongest line, at 701 cm⁻¹, is 82% as strong as the strongest, so a small error could make them change places.", "The Born charges, as means over directions and each element's atoms, are 2.78 for Ca, 5.17 for V and −2.28 for O.", "The remaining notes are on the crystal's structure and ground state.", "Learned potentials relaxed some other structures of this formula and put them higher, and DFT didn't calculate them, so one may still be lower.", "The magnetic order is undecided, since the lowest states are too close to rank with confidence.", "The gap depends on the order: in r²SCAN+U and on the same k-points, another state, with opposed spins and no net moment, has a gap that is 0.21 eV wider."]}, "run_times": {"this_property": ["PBEsol+U single point, 5 runs (12 atoms, spin-polarised): from 3 s (36 k-points, light settings) to 21 s (240 k-points) on 4 vCPUs (AMD EPYC), summing to 44 s.", "PBEsol+U single point (12 atoms, 288 k-points, spin-polarised): 14 s on 16 vCPUs (AMD EPYC).", "PBEsol+U search for the lowest filling of the orbitals, 2 runs (12 atoms, 18 k-points, spin-polarised, light settings): 3 to 26 s each on 4 vCPUs (AMD EPYC).", "PBEsol+U relaxation (12 atoms, 128 k-points, spin-polarised, 7 steps): 53 s on 16 vCPUs (Intel Xeon).", "PBEsol+U single point with band energies, 2 runs (12 atoms, 240 k-points, spin-polarised): 7 s (bands at 19 k-points) and 14 s (bands at 215 k-points) on 16 vCPUs (AMD EPYC).", "PBEsol+U DFPT Γ-point phonons, permittivity and Born charges with their ground state (12 atoms, 144 k-points, 576-point k-mesh for the field's response in a reduced basis, spin-polarised): 7.0 min on 16 vCPUs (AMD EPYC).", "Together these used 2.3 vCPU-hours."]}}